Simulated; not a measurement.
{"formula": "Ca2Pt3Si", "space_group": "P6_3/mmc", "property": "band gap", "method": {"name": "HSE06, without phonons or spin–orbit coupling", "program": "dft", "known_error": "In our tests HSE06 closed several narrow gaps, of up to 0.3 eV, and an optical one of 0.75 eV. A zero can also be false where the real crystal has a lower symmetry."}, "caution": "The crystal's structure or ground state is in some doubt; see the notes after the results.", "structure": {"cell": {"a": 5.534, "c": 8.095}, "sites": [["Ca", "4f", "1/3", "2/3", 0.0637], ["Pt", "6h", 0.8327, 0.6654, 0.25], ["Si", "2a", 0, 0, 0]], "relaxed_in": "r²SCAN", "starting_structure": "a calculated one from the Alexandria database"}, "values": {"band_gap_eV": 0.0, "band_gap_with_spin_orbit_eV": null}, "ground_state": {"method": "r²SCAN", "program": "dft", "energy_above_hull_meV_per_atom": 40, "band_gap_eV": 0.0, "band_gap_with_spin_orbit_eV": 0.0, "magnetic_order": "none"}, "notes_on_the_results": {"notes": ["HSE06 with spin–orbit coupling wasn't run, since so plain a metal would have no gap with it either.", "The remaining notes are on the crystal's structure and ground state.", "Another structure of this formula, one from OQMD in space group R-3m, lies 35 meV per atom below the crystal."]}, "run_times": {"this_property": ["HSE06 single point with band energies (12 atoms, 100 k-points, bands at 11 k-points): 47 s on 16 vCPUs (AMD EPYC)."]}}